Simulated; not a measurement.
{"formula": "Ba2BN2H", "space_group": "Pnma", "property": "spin–orbit splittings at the band edges", "method": {"name": "r²SCAN with spin–orbit coupling", "program": "dft", "known_error": "In our tests on 11 semiconductors with no atom heavier than tellurium, r²SCAN's split-off energies were typically 5% under the measured ones (in Carrier and Wei, arXiv:cond-mat/0403409), while its gaps are usually too narrow, and its spin splittings have had only one test against measurement (Sakano et al., arXiv:1205.3005)."}, "notes": ["The bands, and so the gap, were made self-consistent with spin–orbit coupling, with no atom moved.", "The crystal has an inversion, which with time reversal keeps every level twofold, so no band's spins are split.", "The remaining notes are on the crystal's structure and ground state.", "The gap in r²SCAN is typically 20 to 30% too narrow, by our tests."], "structure": {"cell": {"a": 10.664, "b": 4.197, "c": 10.515}, "sites": [["Ba", "4c", 0.0308, 0.25, 0.1647], ["Ba", "4c", 0.1798, 0.25, 0.5104], ["B", "4c", 0.2198, 0.25, 0.8273], ["N", "4c", 0.1394, 0.25, 0.9263], ["N", "4c", 0.3094, 0.25, 0.7385], ["H", "4c", 0.4494, 0.25, 0.0934]], "relaxed_in": "r²SCAN", "starting_structure": "a guess, made by putting other elements into another crystal's structure, and relaxing or resizing it with learned potentials"}, "values": {"r²SCAN_gap_without_the_coupling_eV": 2.73, "r²SCAN_gap_with_the_coupling_eV": 2.73, "valence_top_at": "Γ", "conduction_bottom_at": "Γ", "valence_spin_splitting_meV": 0, "valence_spin_splitting_coefficient_α_eV_Å": 0, "conduction_spin_splitting_meV": 0, "conduction_spin_splitting_coefficient_α_eV_Å": 0}, "ground_state": {"method": "r²SCAN", "program": "dft", "energy_above_hull_meV_per_atom": 0, "magnetic_order": "none"}, "notes_on_the_results": {"notes": ["Without the coupling, neither edge is a threefold level that lies clear of the other bands, so no split-off energy is given."]}, "run_times": {"this_property": ["r²SCAN+SOC single point with band energies (24 atoms, 24 k-points, with a search for the band edges over many further k-points): 22 s on 16 vCPUs (Intel Xeon)."]}}